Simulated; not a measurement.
{"formula": "Sc4As3P", "space_group": "Cmmm", "property": "electric field gradients and quadrupole couplings", "method": {"name": "r²SCAN", "program": "dft", "known_error": "In our tests on 74 crystals, 83 quadrupole couplings of various elements lay typically 10% from the measured ones, and within 25% four times in five, though small ones can be far off."}, "caution": "Some of these results are doubtful; see the notes after them.", "structure": {"cell": {"a": 7.685, "b": 10.874, "c": 3.844}, "sites": [["Sc", "4g", 0.245, 0, 0], ["Sc", "4j", 0, 0.2475, 0.5], ["As", "2c", 0.5, 0, 0.5], ["As", "4e", 0.25, 0.25, 0], ["P", "2d", 0, 0, 0.5]], "relaxed_in": "r²SCAN", "starting_structure": "a calculated one from the Alexandria database"}, "values": {"sites": null}, "ground_state": {"method": "r²SCAN", "program": "dft", "energy_above_hull_meV_per_atom": 4, "magnetic_order": "none"}, "notes_on_the_results": {"notes": ["The gradients are for atoms at rest. Vzz is the tensor's principal value of largest size, in 10²¹ V/m², and η its asymmetry. C_Q is the size of eQVzz/h, for ⁷⁵As, which has spin 3/2 and Q = +311 mb (Stone, IAEA, INDC(NDS)-0833, 2021). A site's number counts its element's sites in the structure's order. None is given as a value, since a gradient at As didn't settle.", "The gradient at As1 didn't settle, since its Vzz of about −0.11 changes by 0.04 on a coarser mesh of k-points.", "The gradient at As2 didn't settle, since its Vzz of about −0.14 changes by 0.05 on a coarser mesh of k-points.", "Vzz at other sites: Sc1 −0.04, Sc2 +0.08, P −0.09.", "At another element's site that isn't called unsure, a coarser mesh of k-points may change the gradient by up to a quarter, or by 0.04 × 10²¹ V/m² where it is small."]}, "run_times": {"this_property": ["r²SCAN single point with electric field gradients, 2 runs (8 atoms): 11 s (1,152 k-points) and 19 s (2,496 k-points) on 16 vCPUs (AMD EPYC)."]}}